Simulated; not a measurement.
{"formula": "LaPtP", "space_group": "I4_1md", "property": "optical response and colour of a metal", "method": {"name": "r²SCAN", "program": "dft", "known_error": "In our tests on 21 metals, its reflectance near 633 nm missed the measured one by 4 percentage points in the median, but by 19 to 28 in copper, TiN and AuAl₂, and in an earlier test by 38 in VN."}, "notes": ["The spectrum is that of independent particles, without local fields or spin–orbit coupling. The free electrons' damping isn't calculated, but taken as 0.1 eV. The transitions between bands are smeared by 0.1 eV, and their lifetimes, which would smooth peaks and dips, are left out.", "A reflectance is a flat surface's at normal incidence, and the colour is that of its mirror reflection in daylight. They and ε are means over polarisations. The film is free-standing and has that mean ε, and the sunlight is AM1.5G. The sphere is far smaller than the wavelength, and a value for a range is a mean over photon energy. The dip is the lowest clear local minimum from 390 to 750 nm, and its place is only rough.", "r²SCAN misplaces the f levels of La, so the transitions from or to them are unreliable.", "The lowest plasmon is taken as the first energy at which ε₁ rises through zero with an ε₂ under 2, or under 5 if that zero is sharp. The strongest peak of energy loss can lie far higher. Over 8 eV ε₁ often grazes zero, so the plasmon can be many eV wide, and another zero could have counted. Its energy hasn't been tested against measurement."], "structure": {"cell": {"a": 4.18, "c": 14.571}, "sites": [["La", "4a", 0, 0, 0], ["Pt", "4a", 0, 0, 0.4143], ["P", "4a", 0, 0, 0.5828]], "relaxed_in": "r²SCAN", "starting_structure": "a calculated one from the Alexandria database"}, "values": {"unscreened_plasma_energy_of_free_electrons_eV": 2.52, "least_unscreened_plasma_energy_over_polarisations_eV": 1.91, "polarisation_of_plasmon_and_onset": "across c", "lowest_plasmon_eV": 14.0, "interband_onset_eV": null, "reflectance_percent": {"450 nm": 39, "550 nm": 38, "633 nm": 37, "650 nm": 37}, "permittivity_at_633_nm": {"ε1": 6.7, "ε2": 11}, "dip_in_reflectance": {"wavelength_nm": 630, "reflectance_percent": 37}, "interband_ε2": {"0.5 eV": 14, "0.75 eV": 9.4, "1 eV": 13, "1.25 eV": 19, "1.5 eV": 25, "2 eV": 11, "3 eV": 10, "5 eV": 8.3}, "colour_CIELAB": {"L*": 69, "a*": -2, "b*": 0, "C*": 2}, "sunlight_absorbed_by_an_opaque_piece_percent": 56, "daylight_through_a_10_nm_film_percent": 35, "width_of_hyperbolic_range_eV": 0.0, "absorption_of_a_small_sphere_in_water_um2_per_um3": {"400 to 700 nm": 13, "700 to 1350 nm": 5.4}, "mean_interband_ε2_from_800_to_2500_nm": 15}, "ground_state": {"method": "r²SCAN", "program": "dft", "energy_above_hull_meV_per_atom": 0, "magnetic_order": "none"}, "notes_on_the_results": {"notes": ["The free electrons' plasma energy is 2.52 eV (2.8 across c and 1.9 along c). The plasmon is given for light polarised across c, where the crystal conducts best. That polarisation's ε₁ first rises through zero at 0.65 eV, but with an ε₂ of 13 that is too damped to count as a plasmon. The lowest zero that is sharp, or has little loss, is the plasmon at 14.00 eV.", "Up to 8 eV, the mean ε₂ of the transitions between bands has local peaks of 25 at 1.5 eV and 13 at 3.6 eV. For light polarised across c, the ε₂ of the transitions between bands is already over 1 at 0.3 eV, the lowest energy that is looked at, so no onset is given. A clear window, in which it stays under 1 just above the plasmon, is looked for only where the plasmon lies under 5 eV.", "At 633 nm, depending on the polarisation, it reflects 34% across c and 42% along c, a contrast of 8 points.", "Between 0.5 and 5 eV, a small sphere of it in water absorbs with its most prominent peak at 1.78 eV, where its cross-section for each volume is 12 μm² per μm³ and ε is 3.9 + 10i for the polarisation that absorbs most. By 5 eV that cross-section has risen further, to 46. The sphere's plasmon needs ε₁ near −3.5 and a small ε₂.", "From 7.23 eV to 8 eV, the highest that is looked at, ε₁ is negative for one polarisation and positive for another, and that is the widest of several such stretches. But to count as hyperbolic it has to be larger in size than ε₂ in both, and no such range is 0.05 eV wide. Within that stretch it comes nearest at 7.48 eV, where ε is 0.90 + 6.2i across c and −0.82 + 6.2i along c."]}, "run_times": {"this_property": ["r²SCAN single point with independent-particle optics (6 atoms, 512 k-points, 106 bands, k·p interpolation between the k-points): 67 s on 4 vCPUs (AMD EPYC)."]}}